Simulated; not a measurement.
{"capacitor": "A film of monoclinic (P2₁/c) ZrO₂ (001), 8 cation planes thick, at the polar bulk's lattice, between O-ended IrO₂(100) electrodes", "model": "It's a periodic stack at 0 K, which starts as one domain with abrupt, coherent interfaces, though the search may move their outermost anions. One slab of the electrode joins the film's top to the next image's bottom, which shorts the capacitor. The cell's area is 80.0 Å², each plane has 6 of the film's cations, and the electrodes are strained onto it. Below, the bulk is a crystal that is held at the film's lattice in the plane, and relaxed across it. Unless a change is named, the film starts stoichiometric, with each face ending in half of a plane of O, one for each outermost cation. Its twofold axis lies in the plane, along the polar bulk's long axis, and is listed first. Polarisation is counted from the cubic fluorite's, with every O kept between its two planes of cations.", "method": "Plane-wave PAW DFT in VASP 6.6.1 at 520 eV, with 2 irreducible k-points, Gaussian smearing of 0.15 eV and no spin. For each face the learned potential PET-MAD proposed structures, from a basin-hopping search of the registry and the outermost atoms' places, at one orientation of the electrode. Where it found several low ones, they were ranked by three DFT steps each, in a film of 6 cation planes whose middle was held as in the bulk. The whole stack's atoms and its third cell vector were then relaxed in r²SCAN+rVV10, with PET-MAD proposing the steps. Every other method is a single point on that structure. A barrier is the distance from the Fermi level to the film's band edge, extrapolated to its outermost cations along the straight line of the electrostatic potential at its middle's atoms, whose slope is the field. In a polar (001) fluorite that line is fitted with a tail from each face, which falls to 31% a plane, so its field is the one that the middle would have without the faces' distortions. r²SCAN+rVV10's edges are those of a crystal that repeats the film's middle, on a Γ-centred mesh and without spin–orbit coupling. Each other method's edges are those, moved by its difference from r²SCAN+rVV10 in the bulk. r²SCAN+rVV10, PBEsol, LDA and RPBE, whose gaps are too small, are each self-consistent in the whole stack, as is TASK, whose gap is wider. The values with HSE06's edges keep r²SCAN+rVV10's potential and Fermi level in the stack. The polarisation is the Berry phase of the crystal that repeats the middle, and the displacement field adds the electrons' response to the film's field, by PBEsol's optical permittivity. A layer's offset is null where it lacks a fifth or more of the bulk's anions. A contact is a pair within 1.2 times the sum of its covalent radii, and isn't a bond where anions lie between two metals.", "known_errors": "These ideal interfaces miss our marks against measured ones, which are rough, oxidised and full of defects. Our 52 barriers with HSE06's edges are a mean of 0.6 eV (28%) off, counting three that we couldn't calculate as wholly wrong, and their changes between electrodes 0.47 eV (94%), with 71% of signs right. In GaN the Fermi level always came out too near the valence band, by up to 1.2 eV. In our own tests, HSE06 in the whole stack differed from its edges alone by a mean of 0.15 eV, and by up to 0.7 (25%). An electrode twice as thick moved two stacks' barriers by up to 0.07 eV (3%), and Quantum ESPRESSO matched VASP's PBEsol barriers to a mean of 0.01 eV (under 1%). These energies have no measured values to be checked against. Faces of nearly the same energy can have very different barriers, and the search can miss a lower one. Between HfO₂, Hf₀.₅Zr₀.₅O₂ and ZrO₂ on one electrode, beyond the usual shift between those films, 30% of the barriers differed by over 0.25 eV (14% of their mean), and the worst by 2.5 eV, which can reverse the change on switching. So such a difference may come from the face that was found, and not from the film or electrode.", "numerical_checks": "The relaxation took 6 DFT points, and left a largest force of 0.027 eV/Å. A single point with spin ended with moments of up to 0.39 µB, on Ir, and an energy 0.047 eV a cell lower. A finer k-mesh moves PBEsol's barriers by up to 0.002 eV (0.0% of its gap), and the voltage across the film from -0.003 to -0.003 V. Spin moves r²SCAN+rVV10's barriers by up to 0.012 eV (0.3% of its gap), and the voltage across the film from -0.004 to -0.004 V.", "doubts": ["Some of these results are doubtful; see the notes after them."], "the_film's_bulk": {"lattice": "held at the film's in the plane", "atoms_in_its_cell": 12, "that_cell's_r²SCAN+rVV10_edges_A": [5.269, 5.059, 5.269], "angles_deg": [98.5, 90.0, 90.0], "gaps_eV": {"r²SCAN+rVV10": 4.23, "PBEsol": 3.68, "LDA": 3.64, "RPBE": 3.8, "TASK": 5.0, "HSE06": 5.33}, "the_polar_phase's_r²SCAN+rVV10_polarisation_across_the_film_uC_per_cm2": 54.3, "its_PBEsol_optical_permittivity": 5.43}, "the_electrodes": {"crystal": "rutile IrO₂", "face": "O-ended IrO₂(100)", "r²SCAN+rVV10_bulk_a_b_c_A": [4.493, 4.493, 3.176], "principal_strains_to_fit_the_film_percent": [-2.5, -4.2], "atomic_planes": 15, "atoms_in_its_first_plane": {"O": 6}}, "against_the_polar_film": {"about": "Both capacitors have the same atoms and the polar bulk's lattice in the plane, and each has its own lowest interfaces.", "this_film": "It stays monoclinic.", "the_polar_film": "All of its layers became tetragonal. Its middle is no longer one crystal: its layers differ, or its cells side by side do, as in domains. So no barrier or polarisation is given.", "energy_over_the_polar_capacitor_meV_per_formula_unit": {"r²SCAN+rVV10": 44.0, "PBEsol": 29.0, "LDA": 48.0, "RPBE": -12.0, "the_methods_agree_in_sign": "no", "PBEsol_on_a_finer_k-mesh": 29.0, "r²SCAN+rVV10_with_spin": 44.0}, "the_same_for_the_bulk_crystals_in_that_plane_meV_per_formula_unit": {"r²SCAN+rVV10": -30.0, "PBEsol": -46.0, "LDA": -37.0, "RPBE": -71.0}}, "the_film": {"outcome": "It stays monoclinic.", "between_the_outermost_cation_planes_A": 18.24, "barriers_at_the_bottom_and_top_eV": {"HSE06's edges on r²SCAN+rVV10's line-up": {"for_electrons": [2.48, 2.47], "for_holes": [2.8, 2.81]}, "r²SCAN+rVV10": {"for_electrons": [2.09, 2.08], "for_holes": [2.1, 2.1]}, "PBEsol": {"for_electrons": [1.67, 1.67], "for_holes": [1.96, 1.96]}, "LDA": {"for_electrons": [1.64, 1.63], "for_holes": [1.96, 1.96]}, "RPBE": {"for_electrons": [1.79, 1.79], "for_holes": [1.96, 1.97]}, "TASK": {"for_electrons": [2.62, 2.62], "for_holes": [2.33, 2.33]}, "PBEsol_on_a_finer_k-mesh": {"for_electrons": [1.67, 1.67], "for_holes": [1.96, 1.96]}, "r²SCAN+rVV10_with_spin": {"for_electrons": [2.08, 2.07], "for_holes": [2.11, 2.11]}}, "upward_field_in_the_film_MV_per_cm": {"r²SCAN+rVV10": 0.0, "PBEsol": 0.0, "LDA": 0.0, "RPBE": 0.0, "TASK": 0.0}, "r²SCAN+rVV10_in_the_middle": {"upward_polarisation_of_its_structure_at_no_field_uC_per_cm2": 0.0, "upward_displacement_field_uC_per_cm2": 0.0, "strain_across_the_film_percent": 0.6}, "r²SCAN+rVV10_cation_planes_from_the_bottom": {"height_A": [0.0, 2.58, 5.19, 7.81, 10.43, 13.05, 15.67, 18.24], "cations'_offset_above_their_layer's_anions_A": [null, 0.04, 0.0, 0.0, 0.0, 0.0, -0.04, null], "that_offset_in_the_bulk_A": [0.0, 0.0, 0.0, 0.0, 0.0, 0.0, 0.0, 0.0], "states_at_the_Fermi_level_per_eV_and_cation": [0.035, 0.0013, 0.00012, 8.5e-06, 8.5e-06, 0.00012, 0.0013, 0.035], "cations'_mean_Bader_charge_e": [2.64, 2.66, 2.67, 2.67, 2.67, 2.67, 2.66, 2.64]}, "r²SCAN+rVV10_interfaces": {"bottom": {"outermost_cations_to_the_electrode's_first_plane_A": 1.79, "that_plane's_buckling_A": 0.47, "outermost_non-metals'_heights_beyond_those_cations_A": {"O": [-0.58, 0.66, 0.94, 1.03, 1.06, 1.17]}, "contacts_from_the_film_to_the_electrode": [{"pair": "O–Ir", "per_nm2": 7.5, "shortest_and_mean_A": [1.95, 2.04]}, {"pair": "Zr–O", "per_nm2": 10.0, "shortest_and_mean_A": [2.08, 2.29]}, {"pair": "Zr–Ir", "per_nm2": 13.8, "shortest_and_mean_A": [2.75, 3.3]}], "the_film_is_reconstructed_here": "Its atoms under the outermost cations lie up to 1.1 Å from the bulk's sites.", "Bader_charge_of_the_electrode's_nearer_half_e_per_nm2": -1.23, "outermost_non-metals'_mean_Bader_charges_e": {"O": -1.16}, "search": "PET-MAD relaxed 192 structures, and DFT tried 4. In J/m² over the chosen one they had 0.00, 0.00, 0.14, 0.27 in r²SCAN+rVV10, roughly, and 0.00, 0.00, 0.11, 0.26 on PET-MAD."}, "top": {"outermost_cations_to_the_electrode's_first_plane_A": 1.79, "that_plane's_buckling_A": 0.47, "outermost_non-metals'_heights_beyond_those_cations_A": {"O": [-0.58, 0.66, 0.94, 1.03, 1.06, 1.17]}, "contacts_from_the_film_to_the_electrode": [{"pair": "O–Ir", "per_nm2": 7.5, "shortest_and_mean_A": [1.95, 2.04]}, {"pair": "Zr–O", "per_nm2": 10.0, "shortest_and_mean_A": [2.08, 2.29]}, {"pair": "Zr–Ir", "per_nm2": 13.8, "shortest_and_mean_A": [2.75, 3.3]}], "the_film_is_reconstructed_here": "Its atoms under the outermost cations lie up to 1.1 Å from the bulk's sites.", "Bader_charge_of_the_electrode's_nearer_half_e_per_nm2": -1.23, "outermost_non-metals'_mean_Bader_charges_e": {"O": -1.16}, "search": "PET-MAD relaxed 192 structures, and DFT tried 4. In J/m² over the chosen one they had 0.00, 0.00, 0.02, 0.27 in r²SCAN+rVV10, roughly, and -0.00, 0.00, 0.02, 0.24 on PET-MAD."}}, "r²SCAN+rVV10_structure": {"formula": "O156Zr48Ir30", "cell_A": [[5.269, 0.0, 0.0], [0.0, 15.177, 0.0], [-1.89, -3.868, 32.951]], "only_these_atoms_are_printed": "those from 0.7 Å inside the outermost cations' planes to 3.7 Å outside", "atoms_x_y_z_A": "O 2.63 9.99 -3.58; O 0.80 12.50 -3.53; O 4.29 14.93 -3.51; O 4.39 7.48 -3.50; O 0.87 4.90 -3.43; O 2.62 2.33 -3.37; Ir 0.96 10.70 -2.80; Ir 4.38 13.12 -2.67; Ir 2.78 8.24 -2.66; Ir 2.70 0.47 -2.65; Ir 4.53 5.71 -2.63; Ir 1.02 3.14 -2.50; O 2.64 13.76 -1.96; O 1.05 8.92 -1.95; O 4.50 11.26 -1.90; O 2.88 6.43 -1.75; O 4.61 3.96 -1.70; O 1.25 1.35 -1.49; O 3.81 1.06 -1.17; O 1.70 11.28 -1.06; O 0.18 6.36 -1.03; O 3.77 8.79 -0.94; O 4.74 13.53 -0.66; O 1.92 3.83 -0.62; Zr 0.13 10.05 -0.26; Zr 0.17 0.19 -0.14; Zr 2.88 12.61 -0.07; Zr 0.18 4.74 0.13; Zr 2.80 7.33 0.15; Zr 2.90 2.24 0.19; O 1.76 14.17 0.48; O 4.81 2.86 0.58; O 1.43 8.75 0.68; O 3.85 1.16 17.56; O 0.47 7.05 17.66; O 3.53 10.92 17.76; Zr 2.38 7.67 18.05; Zr 2.49 2.58 18.09; Zr 5.11 5.17 18.11; Zr 2.40 12.48 18.31; Zr 5.12 9.72 18.39; Zr 5.15 15.04 18.50; O 3.36 6.08 18.86; O 0.55 11.56 18.90; O 1.52 1.12 19.18; O 5.11 3.55 19.27; O 3.59 13.81 19.30; O 1.47 8.85 19.41; O 4.04 8.56 19.73; O 0.67 5.95 19.94; O 2.40 3.48 19.99; O 0.78 13.83 20.14; O 4.23 0.99 20.19; O 2.65 11.33 20.20; Ir 4.27 6.77 20.74; Ir 0.75 4.20 20.88; Ir 2.59 9.44 20.90; Ir 2.51 1.67 20.90; Ir 0.91 11.97 20.91; Ir 4.33 14.39 21.04; O 2.67 7.58 21.61; O 4.41 5.01 21.67; O 0.89 2.43 21.74; O 0.99 10.16 21.75; O 4.48 12.59 21.77; O 2.66 15.09 21.82"}}, "notes_on_the_results": {"doubts": ["In the capacitor that it's compared with, the film didn't keep its starting state throughout."]}, "run_times": ["r²SCAN+rVV10 relaxation of the film's bulk crystal in VASP, 2 runs (12 atoms): 608 to 924 s each on 32 vCPUs (AMD EPYC).", "r²SCAN+rVV10, PBEsol, LDA, RPBE, TASK band edges of the film's bulk crystal in VASP, 2 runs (12 atoms): 92 to 101 s each on 32 vCPUs (AMD EPYC).", "HSE06 band edges of the film's bulk crystal in VASP, 2 runs (12 atoms): 2,387 to 3,858 s each on 32 vCPUs (AMD EPYC).", "r²SCAN+rVV10 Berry phases and PBEsol optical permittivity of the film's bulk crystal in VASP (12 atoms): 736 s on 32 vCPUs (AMD EPYC).", "r²SCAN+rVV10 relaxation of an electrode's bulk crystal in VASP (6 atoms): 997 s on 16 vCPUs (AMD EPYC).", "search for an interface's structure with the learned potential PET-MAD, 4 runs (162 atoms): 803 to 1,426 s each on 32 vCPUs (AMD EPYC, Intel Xeon).", "first relaxation of a capacitor with the learned potential PET-MAD, 16 runs (198 to 234 atoms): 16 to 32 s each on 8 vCPUs (AMD EPYC, Intel Xeon).", "r²SCAN+rVV10 relaxation of a capacitor in VASP, with steps from PET-MAD, 18 runs (198 to 234 atoms): 1,821 to 8,331 s each on 32 vCPUs (AMD EPYC, Intel Xeon).", "r²SCAN+rVV10 single point of a capacitor in VASP, with Bader charges by critic2, 2 runs (234 atoms): 1,358 to 2,307 s each on 32 vCPUs (AMD EPYC).", "PBEsol, LDA, RPBE single points of a capacitor in VASP, 2 runs (234 atoms): 1,442 to 2,292 s each on 32 vCPUs (AMD EPYC, Intel Xeon).", "PBEsol single point of a capacitor in VASP, 2 runs (234 atoms): 1,970 to 2,229 s each on 32 vCPUs (AMD EPYC).", "r²SCAN+rVV10 single point of a capacitor with spin in VASP, 2 runs (234 atoms): 3,693 to 7,242 s each on 32 vCPUs (AMD EPYC).", "TASK single point of a capacitor in VASP, 2 runs (234 atoms): 1,451 to 2,149 s each on 32 vCPUs (AMD EPYC).", "r²SCAN+rVV10 band edges and Berry phase of a crystal that repeats the film's middle in VASP, 2 runs (12 atoms): 60 to 121 s each on 32 vCPUs (AMD EPYC)."]}